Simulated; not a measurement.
{"material": "amorphous Ta₆₁Si₃₉ oxide", "family": "optical oxide films and glasses", "design": {"base": "Ta", "second": "Si", "second_percent": 39, "third": null, "third_percent": 0, "fourth": null, "fourth_percent": 0}, "nominal_atomic_percent": {"O": 69.74, "Si": 11.8, "Ta": 18.46}, "method": "One cell of this glass, which learned potentials quenched from the melt and DFT then relaxed. One cell's values scatter about the glass's. Springs kept the hot anions from pairing. So fast a quench leaves more disorder than a real glass has, and the composition may really crystallise or unmix. VASP then calculated the cells in r²SCAN+rVV10 at one k-point, without spin. A cell counts as relaxed if no force is over 0.15 eV/Å. A learned potential proposes how the ions follow a strain or a field, and directions in which it slides are pinned. That can leave one cell's modulus a fifth too high. The moduli are Voigt's averages, an upper bound. Neighbours are counted within 1.32 times the cation's usual distance to its three nearest anions, and their means are over the cations. The mean bond length averages each kind of bond's median. The formation energy is from the elements' crystals and molecules, whose runs had their own cutoff and k-meshes, with no correction. The electrons' responses are plain r²SCAN's. The spectrum is of independent electrons on a finer mesh, with the empty bands raised by HSE06's shift. Tauc's line is fitted where α is 30,000 to 200,000 per cm, and no gap is given where it ends well below the cells' lowest transitions. The index is at 633 nm, from ε∞ in a finite field, with that spectrum's dispersion.", "check_against_measurements": {"summary": "Against measurements on dense films and bulk glasses of oxides and oxynitrides, this method's mean error, and its root-mean-square error in a change, were: density 1% low and 5% (45 cases); Young's modulus 18% low and 21% (29 cases); index 1% high and 3% (34 cases); dielectric constant κ 3% low and 37% (76 cases); Tauc gap 13% low and 23% (31 cases, and 1 with no value). Over amorphous materials of all sorts, they were 1% high and 2% for 50 bond lengths, and 1% high and 13% for 53 coordination numbers. No formation energy or thermal conductivity was compared.", "properties": {"density": {"bar": "met", "least_change_taken_as_resolved": "12%"}, "Young's modulus": {"bar": "missed, with an error in a change of 21% (23% among films), against a bar of 11% and 64% for predicting no change", "least_change_taken_as_resolved": "26%"}, "refractive index": {"bar": "missed, with an error in a change of 4.1% among films, against a bar of 3.5% and 19% for predicting no change", "least_change_taken_as_resolved": "7%"}, "dielectric constant κ": {"bar": "missed, with an error in a change of 37% (45% among films), against a bar of 15% and 90% for predicting no change", "least_change_taken_as_resolved": "57%"}, "Tauc gap": {"bar": "missed, with an error in a change of 23%, against a bar of 9% and 39% for predicting no change", "least_change_taken_as_resolved": "26%"}, "mean bond length": {"bar": "missed, with an error in a change of 2.7% among films, against a bar of 2% and 22% for predicting no change", "least_change_taken_as_resolved": "4%"}, "mean coordination number": {"bar": "missed, with an error in a change of 13% (15% among films), against a bar of 10% and 69% for predicting no change", "least_change_taken_as_resolved": "17%"}}}, "atoms_in_the_cell": {"O": 69, "Si": 12, "Ta": 18}, "density_g_per_cm3": 5.083, "youngs_modulus_gpa": 71.174, "mean_coordination": 4.767, "mean_bond_length_angstrom": 1.825, "formation_energy_ev_per_atom": -2.981, "static_dielectric_constant": 9.052, "refractive_index": 1.793, "tauc_gap_ev": 4.98, "bulk_modulus_gpa": 50.284, "shear_modulus_gpa": 28.152, "electronic_dielectric_constant": 3.115, "hse06_gap_between_levels_at_gamma_ev": 5.253, "failures": [], "structure_from_the_learned_potential": {"cubic_cell_side_angstrom": 11.641, "positions_angstrom": {"O": [[2.185, 2.697, 9.923], [7.831, 5.033, 10.866], [9.022, 1.209, 7.493], [5.789, 1.377, 7.903], [8.728, 0.316, 0.813], [11.284, 7.849, 1.991], [3.301, 0.66, 7.422], [11.06, 11.252, 7.676], [5.302, 10.576, 8.546], [7.677, 8.354, 6.481], [1.258, 7.406, 8.251], [1.355, 2.597, 7.483], [4.288, 4.52, 2.238], [9.938, 0.077, 10.143], [7.551, 9.744, 1.913], [3.32, 8.79, 8.907], [6.214, 6.412, 2.033], [5.954, 5.036, 6.682], [8.374, 5.811, 5.807], [9.914, 6.703, 9.895], [1.877, 9.401, 6.728], [8.895, 10.725, 6.172], [8.24, 7.45, 0.637], [4.084, 0.784, 9.897], [3.881, 6.832, 0.836], [0.738, 1.62, 2.921], [6.901, 8.217, 9.984], [5.564, 4.411, 0.101], [10.955, 6.38, 4.532], [4.183, 9.104, 2.148], [9.509, 9.175, 8.233], [4.252, 2.015, 3.014], [3.582, 2.229, 0.436], [10.577, 9.161, 10.889], [9.956, 3.803, 7.233], [2.532, 0.092, 2.118], [6.552, 2.638, 2.591], [6.265, 2.065, 11.619], [7.249, 0.182, 3.72], [11.133, 2.461, 9.309], [1.804, 0.523, 11.196], [4.055, 6.812, 3.444], [0.9, 9.779, 9.208], [0.584, 7.027, 10.89], [9.916, 10.08, 3.302], [6.305, 2.507, 5.557], [8.859, 7.561, 3.411], [2.169, 8.847, 0.483], [4.583, 0.222, 4.605], [5.267, 3.672, 9.239], [6.094, 8.432, 3.777], [0.745, 4.668, 9.135], [5.454, 7.605, 7.865], [0.908, 8.678, 4.314], [10.549, 3.749, 4.64], [4.641, 8.983, 11.147], [8.794, 2.349, 10.562], [10.209, 8.608, 5.702], [1.938, 11.001, 4.686], [10.81, 0.921, 5.515], [3.58, 8.978, 4.781], [2.3, 1.98, 5.202], [3.884, 3.158, 6.927], [7.574, 3.379, 8.549], [9.526, 1.369, 3.099], [7.753, 6.24, 8.542], [10.997, 1.512, 0.49], [10.78, 6.208, 7.377], [0.151, 10.467, 1.155]], "Si": [[1.884, 8.897, 8.244], [4.613, 6.078, 2.095], [4.484, 8.375, 3.593], [3.719, 8.452, 0.726], [9.966, 0.174, 6.667], [9.608, 1.137, 11.366], [2.071, 9.462, 5.132], [9.034, 9.167, 6.633], [2.977, 1.565, 10.751], [2.704, 2.052, 6.768], [4.613, 0.424, 8.409], [0.951, 3.06, 8.976]], "Ta": [[6.906, 6.654, 7.045], [5.189, 8.863, 9.304], [8.152, 6.83, 10.511], [5.707, 3.275, 7.382], [8.606, 11.165, 2.548], [10.107, 5.303, 5.873], [5.959, 1.536, 4.03], [10.684, 10.218, 9.291], [2.932, 0.744, 3.858], [7.398, 7.886, 2.384], [9.354, 2.678, 8.543], [5.084, 3.007, 1.346], [0.003, 6.36, 9.138], [10.9, 2.028, 4.033], [6.685, 3.491, 10.501], [0.314, 8.513, 0.415], [10.745, 8.173, 3.909], [0.883, 0.466, 1.186]]}}, "structure_relaxed_by_dft": {"cubic_cell_side_angstrom": 11.535, "positions_angstrom": {"O": [[2.055, 2.549, 9.841], [7.541, 5.133, 10.701], [8.917, 1.107, 7.577], [5.602, 1.468, 7.622], [8.784, 0.452, 1.009], [11.211, 7.626, 2.072], [3.075, 0.816, 7.301], [11.031, 10.993, 7.826], [5.125, 10.536, 8.222], [7.479, 8.426, 6.265], [1.755, 6.782, 8.205], [1.382, 2.98, 7.391], [4.206, 4.495, 2.255], [9.777, 11.441, 10.178], [7.653, 9.708, 2.027], [3.136, 8.855, 8.941], [6.158, 6.367, 1.969], [5.818, 5.128, 6.389], [8.358, 5.839, 5.793], [9.829, 6.784, 9.744], [1.85, 9.052, 6.652], [9.003, 10.684, 6.057], [8.131, 7.479, 0.554], [4.075, 0.811, 9.709], [3.8, 6.82, 0.822], [1.048, 1.572, 2.827], [6.818, 8.294, 9.78], [5.064, 4.498, 11.495], [10.955, 6.25, 4.549], [4.289, 9.058, 2.111], [9.074, 9.152, 8.199], [4.15, 2.048, 2.96], [3.43, 2.059, 0.447], [10.482, 9.047, 10.988], [9.77, 3.826, 7.302], [2.66, 11.377, 2.132], [6.432, 2.594, 2.389], [6.105, 2.268, 11.309], [7.309, 0.301, 3.753], [11.029, 2.179, 9.036], [1.857, 0.229, 11.029], [4.019, 6.79, 3.416], [0.422, 8.733, 8.863], [0.627, 6.893, 10.937], [9.929, 9.88, 3.449], [6.412, 2.659, 5.371], [8.827, 7.407, 3.373], [2.174, 8.871, 0.52], [4.55, 0.388, 4.641], [4.944, 3.901, 8.858], [6.117, 8.336, 3.793], [0.432, 4.542, 9.358], [5.29, 7.591, 7.744], [0.962, 8.61, 4.232], [10.684, 3.658, 4.756], [4.633, 8.969, 11.016], [8.896, 2.33, 10.536], [10.103, 8.405, 5.787], [1.954, 10.941, 4.779], [10.977, 1.026, 5.852], [3.63, 8.978, 4.739], [1.902, 1.998, 5.086], [3.84, 3.164, 6.428], [7.333, 3.317, 8.464], [9.94, 1.159, 3.371], [7.587, 6.265, 8.374], [11.092, 1.449, 0.435], [10.837, 6.193, 7.352], [0.118, 10.335, 1.341]], "Si": [[1.863, 8.399, 8.102], [4.556, 6.05, 2.057], [4.516, 8.33, 3.568], [3.726, 8.445, 0.707], [10.009, 0.176, 6.798], [9.64, 1.093, 11.314], [2.097, 9.365, 5.095], [8.884, 9.131, 6.529], [2.895, 1.414, 10.602], [2.547, 2.204, 6.589], [4.46, 0.5, 8.164], [0.843, 3.031, 8.917]], "Ta": [[6.786, 6.696, 6.838], [5.059, 8.882, 9.126], [8.048, 6.906, 10.3], [5.6, 3.356, 7.108], [8.73, 11.124, 2.7], [10.084, 5.25, 5.924], [5.933, 1.59, 3.956], [10.405, 9.9, 9.272], [2.865, 0.748, 3.75], [7.389, 7.832, 2.352], [9.174, 2.631, 8.582], [4.902, 3.006, 1.262], [0.124, 6.354, 9.131], [11.288, 1.99, 4.286], [6.263, 3.768, 10.234], [0.345, 8.374, 0.551], [10.681, 8.049, 3.958], [0.995, 0.362, 1.182]]}}, "run_times": ["melt and quench on the learned potential PET-MAD-S 1.6 (with VASP's single points, to correct its pressure), 6 runs (96 to 99 atoms): 4,635 to 9,447 s each on 4 vCPUs (AMD EPYC).", "r²SCAN+rVV10 relaxation in VASP, 6 runs (96 to 99 atoms): 277 to 2,237 s each on 16 vCPUs (AMD EPYC, Intel Xeon).", "r²SCAN response to a field in VASP, 4 runs (96 to 99 atoms): 1,302 to 2,199 s each on 16 vCPUs (AMD EPYC, Intel Xeon).", "r²SCAN+rVV10 force constants in VASP, 4 runs (96 to 99 atoms): 519 to 772 s each on 16 vCPUs (AMD EPYC, Intel Xeon).", "r²SCAN+rVV10 elastic constants in VASP, 6 runs (96 to 99 atoms): 860 to 1,251 s each on 16 vCPUs (AMD EPYC, Intel Xeon).", "HSE06 levels in VASP, 4 runs (96 to 99 atoms): 177 to 342 s each on 16 vCPUs (AMD EPYC, Intel Xeon).", "r²SCAN optical spectrum in VASP, 4 runs (96 to 99 atoms): 544 to 957 s each on 16 vCPUs (AMD EPYC, Intel Xeon).", "r²SCAN response to a field in VASP (again, by damped steps, as the Born charges had missed their sum rule), 2 runs (96 to 99 atoms): 2,467 to 2,967 s each on 16 vCPUs (Intel Xeon)."]}